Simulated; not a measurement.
{"material": "amorphous Si₅₅Ge₃₄Ca₁₁ oxide", "nominal_atomic_percent": {"Ca": 3.81, "Ge": 11.76, "O": 65.4, "Si": 19.03}, "how_its_cells_were_made": "The learned potential PET-MAD-S 1.6 cooled 6 melts of about 100 atoms (starting temperature 3900 to 4500 K) at 87 to 98 K/ps, with its pressure corrected to DFT's, to 45% of their starting temperature, and then to 300 K in a few ps. VASP, in r²SCAN+rVV10 without spin, then relaxed each glass's atoms and volume at 0 K. Springs kept the hot anions from pairing. So fast a quench leaves more disorder than a real glass has, and the composition may really crystallise or unmix.", "cell": "Number 5 of 6. One cell's values scatter about the glass's.", "atoms_in_the_cell": {"Ca": 4, "Ge": 12, "O": 66, "Si": 19}, "structure": {"method": "A learned potential's quench, last relaxed in r²SCAN+rVV10 by our DFT code.", "cubic_cell_side_angstrom": 11.324, "positions_angstrom": {"Ca": [[11.07, 7.99, 9.11], [1.07, 9.32, 5.44], [6.96, 6.38, 3.39], [3.66, 4.45, 7.89]], "Ge": [[9.71, 10.87, 10.31], [6.44, 8.49, 6.3], [2.46, 6.72, 10.78], [9.32, 11.0, 7.19], [3.07, 7.58, 7.83], [9.48, 10.51, 2.98], [7.33, 0.41, 1.35], [3.09, 0.71, 4.14], [0.59, 0.25, 8.2], [6.48, 7.96, 10.8], [4.18, 6.84, 4.85], [3.99, 3.75, 4.12]], "O": [[7.71, 8.31, 5.0], [2.9, 8.6, 1.87], [6.78, 7.13, 7.31], [11.05, 11.06, 6.74], [3.36, 6.24, 0.86], [5.07, 5.34, 4.61], [9.67, 8.99, 2.14], [1.79, 10.98, 4.41], [9.19, 5.23, 5.74], [1.69, 3.93, 8.36], [8.86, 0.06, 8.82], [9.14, 7.09, 8.75], [9.11, 9.26, 6.97], [11.12, 3.57, 10.22], [7.83, 10.99, 2.89], [10.06, 6.88, 0.82], [9.93, 9.9, 4.57], [0.93, 5.9, 10.72], [4.84, 7.21, 2.96], [4.16, 0.67, 5.6], [4.69, 11.19, 9.11], [10.62, 0.39, 2.5], [1.44, 1.4, 1.22], [0.84, 10.15, 1.09], [11.28, 10.38, 9.31], [4.25, 8.74, 8.33], [3.21, 6.43, 9.22], [9.75, 5.98, 3.3], [2.63, 1.53, 10.06], [3.3, 10.65, 0.36], [11.09, 4.54, 1.34], [1.96, 8.43, 10.76], [6.26, 9.97, 7.21], [10.33, 7.54, 5.36], [3.69, 6.43, 6.65], [1.51, 8.21, 7.51], [5.02, 8.31, 5.33], [2.46, 7.28, 4.48], [11.3, 1.85, 8.32], [10.47, 4.31, 7.82], [10.72, 0.7, 11.18], [7.43, 4.51, 2.67], [2.74, 4.89, 3.5], [6.47, 9.33, 9.74], [2.81, 2.4, 3.82], [6.28, 1.95, 6.51], [0.49, 5.47, 4.88], [7.24, 2.11, 1.64], [5.32, 2.98, 3.26], [2.11, 3.68, 0.22], [8.7, 2.83, 6.65], [5.78, 11.11, 0.89], [7.68, 7.99, 0.76], [3.99, 1.8, 0.88], [8.34, 11.05, 0.14], [9.78, 9.08, 10.75], [6.71, 6.52, 9.84], [4.11, 2.05, 7.96], [4.12, 3.37, 5.89], [0.82, 6.57, 2.55], [4.09, 11.32, 2.87], [7.84, 4.91, 8.02], [5.02, 8.07, 0.39], [7.66, 2.33, 4.25], [8.35, 0.4, 5.95], [2.3, 0.06, 7.97]], "Si": [[10.73, 5.98, 1.98], [9.22, 8.73, 5.45], [4.3, 0.24, 1.3], [10.28, 5.98, 4.85], [9.04, 4.32, 7.11], [1.65, 6.0, 3.84], [7.72, 1.9, 5.78], [0.65, 4.38, 11.3], [4.68, 1.93, 6.41], [6.92, 3.05, 2.95], [0.24, 0.34, 1.17], [5.4, 9.83, 8.62], [3.44, 0.85, 8.84], [2.54, 2.12, 0.27], [2.24, 9.48, 0.69], [4.09, 7.52, 1.61], [0.24, 3.42, 8.64], [7.71, 6.48, 8.52], [9.27, 8.3, 0.75]]}}, "density": {"method": "The volume that VASP's r²SCAN+rVV10 gave after the learned potential's quench.", "known_error": "It was 4% from the measured density (root mean square) in 45 oxide glasses and dense films.", "g_per_cm3": 3.0}, "thermal_conductivity": {"method": "Calculated by the harmonic theory of Allen and Feldman, in r²SCAN+rVV10 without spin, by our plane-wave PAW DFT code. That relaxed the cell's atoms again at its volume, to 0.003 eV/Å, and found its force constants by perturbation theory, at 500 eV and Γ. They were interpolated to 4×4×4 wavevectors, with the long-ranged forces of the Born charges. A mode's diffusivity sums its couplings to the others by the heat flux, and we gave that sum's delta function a Gaussian's standard deviation of 1.3 meV, which is four spacings of the lower half of the modes. The modes have Bose–Einstein statistics, and the structure is frozen at every temperature. Anharmonicity, the long free paths of sound waves, any electrons' heat and a film's interfaces are left out.", "known_error": "It usually reads low, and it failed its check on films. For about 55 bulk oxide glasses at room temperature, it gave a median 0.8 of the measured value, and 0.65 to 1.1 for eight in ten. About a quarter of those were measured as diffusivities, which we multiplied by our own heat capacities. For 19 oxide and nitride films the median was 0.8 too, but that range was 0.5 to 1.6, and it predicted the changes between one laboratory's films no better than assuming none. In–Zn and In–Ga–Zn oxides read 0.45 to 0.75, and no oxide of Hf or Zr could be checked. Other temperatures are nearly unchecked, and the cold values can be much lower still, as Si₃N₄'s was at 100 K.", "at_300_k_w_per_m_k": 0.683, "along_x_y_and_z_at_300_k_w_per_m_k": [0.676, 0.689, 0.685], "by_temperature_w_per_m_k": {"100 K": 0.376, "150 K": 0.503, "200 K": 0.585, "250 K": 0.642, "300 K": 0.683, "400 K": 0.74, "500 K": 0.776, "600 K": 0.799}}, "dielectric_response": {"method": "Perturbation theory in r²SCAN+rVV10 by our DFT code, on a shifted 2×2×2 mesh, with the ions' part from the harmonic modes at Γ. One soft mode can dominate that part in a cell.", "known_error": "These weren't themselves checked against measurements. In 356 oxide cells both constants were a median 2% above those of a method in VASP, whose static constant erred by about 25% against measured oxides. That one was 1.6 to 1.8 times too high for five of nine films with much La or Zr, and only 0.4 to 0.6 of the four highest measured constants, those of Nb₂O₅, SrTa₂O₆, LaLuO₃ and a bismuth borate.", "electronic_dielectric_constant": 2.48, "static_dielectric_constant": 6.14, "mean_born_charges_e": {"Ca": 2.39, "Ge": 3.27, "O": -1.68, "Si": 3.25}}, "run_times": ["r²SCAN+rVV10 relaxation, perturbation theory with a field and Allen–Feldman sums in our DFT code (101 atoms): 502 s on 16 vCPUs (AMD EPYC)."]}